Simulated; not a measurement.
{"formula": "C8H12N2O6", "space_group": "P2_1", "property": "Bader charges", "method": {"name": "r²SCAN+rVV10, with Bader's analysis of the density", "program": "our DFT code", "known_error": "In our tests on over 100 crystals, our DFT code's and VASP's mean charges of an element differed by 0.01 e in the median, and by about 0.3 e at most, in perchlorates, where our DFT code's match a calculation with all the electrons."}, "notes": ["Sites are numbered by element in the order of the structure's list, and are given only where an element's atoms differ by 0.05 e or more.", "A Bader charge is not an oxidation state: in a salt it's usually smaller, and in an alloy it also counts how the atoms share the space.", "Our own script averages the atoms' charges, and gives any maximum of the density on a bond between two like atoms of a non-metal or metalloid to those atoms.", "The remaining notes are on the crystal's structure and ground state.", "The gap in r²SCAN+rVV10 is typically 20 to 30% too narrow, by our tests."], "values": {"mean_charges_e": {"C": 0.84, "H": 0.29, "O": -1.24, "N": -1.35}, "charges_of_unlike_sites_e": {"C1": 0.51, "C2": 0.52, "C3": 1.75, "C4": 0.3, "C5": 0.43, "C6": 1.72, "C7": 0.39, "C8": 1.08, "H1": 0.62, "H2": 0.62, "H3": 0.07, "H4": 0.07, "H5": 0.16, "H6": 0.07, "H7": 0.54, "H8": 0.09, "H9": 0.11, "H10": 0.66, "H11": 0.18, "H12": 0.24, "O1": -1.18, "O2": -1.18, "O3": -1.28, "O4": -1.26, "O5": -1.27, "O6": -1.26}, "mean_basin_volumes_Å3": {"C": 7.6, "H": 4.4, "O": 16.5, "N": 12.5}}, "structure": {"cell": {"a": 7.595, "b": 7.097, "c": 9.305, "beta": 105.01}, "sites": [["C", "2a", -0.0003, 0, 0.2736], ["C", "2a", 0.0923, 0.1837, 0.2471], ["C", "2a", 0.1724, 0.5441, 0.6744], ["C", "2a", 0.2523, 0.0464, 0.6868], ["C", "2a", 0.2636, 0.6139, 0.2525], ["C", "2a", 0.2704, 0.1469, 0.2053], ["C", "2a", 0.429, 0.5689, 0.3435], ["C", "2a", 0.4655, 0.6239, 0.1196], ["H", "2a", 0.0418, 0.3273, 0.0623], ["H", "2a", 0.1762, 0.3788, 0.8851], ["H", "2a", 0.0943, 0.9227, 0.3632], ["H", "2a", 0.1243, 0.264, 0.3517], ["H", "2a", 0.1324, 0.6257, 0.2748], ["H", "2a", 0.1912, 0.1619, 0.6137], ["H", "2a", 0.1919, 0.6836, 0.0196], ["H", "2a", 0.1928, 0.039, 0.781], ["H", "2a", 0.228, 0.914, 0.6255], ["H", "2a", 0.483, 0.536, 0.7283], ["H", "2a", 0.4704, 0.5366, 0.4604], ["H", "2a", 0.4726, 0.1412, 0.9719], ["O", "2a", 0.0268, 0.7882, 0.8672], ["O", "2a", 0.0438, 0.3903, 0.8577], ["O", "2a", 0.1549, 0.6146, 0.5502], ["O", "2a", 0.2908, 0.2054, 0.0867], ["O", "2a", 0.3217, 0.5012, 0.7696], ["O", "2a", 0.3913, 0.054, 0.304], ["N", "2a", 0.2902, 0.6476, 0.1145], ["N", "2a", 0.4477, 0.0763, 0.7418]], "relaxed_in": "r²SCAN+rVV10", "starting_structure": "a measured one from the Crystallography Open Database"}, "ground_state": {"method": "r²SCAN+rVV10", "program": "our DFT code", "energy_above_hull_meV_per_atom": 194, "magnetic_order": "none"}, "notes_on_the_results": {"notes": ["The remaining notes are on the crystal's structure and ground state.", "Its volume ends 8% smaller and its cell's b ends 6% shorter than in the measured structure from which it began. The calculation leaves out thermal and zero-point expansion."]}, "run_times": {"this_property": ["Our DFT code, r²SCAN+rVV10 single point with Bader charges (56 atoms, 80 k-points): 35 s on 16 vCPUs (AMD EPYC)."]}}